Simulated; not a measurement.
{"material": "amorphous SiO₂/largely crystalline HfO₂ with an oxide layer of Sc", "family": "dipole layers between amorphous silica and largely crystalline hafnia", "design": {"dopant": "Sc", "codopant": null, "share": 50}, "added_cations_1e14_per_cm2": {"Sc": 7.26}, "method": "Learned potentials made this structure. NEP89 quenched the two films, and PET-MAD relaxed them, and then, with every mass set to 25 u, melted the middle of the stack at 5000 K, held it at 3200 K for 4.5 ps, cooled it to 1400 K in 9 ps and then to 100 K, and relaxed it. r²SCAN at 500 eV (PAW, Γ point, dipole correction) then relaxed it for up to 12 steps, towards 0.12 eV/Å. Atoms tagged 0 stayed where the potentials put them, and those tagged 2 moved as one body. The undoped stacks' and crystalline oxides' values were calculated beforehand in the DFT code, with the same PAW files. A threshold shift is the vacuum step of a blank, which is the same stack with a layer of HfO₂, less this stack's.", "check_against_measurements": "This method missed its check: for six elements, differences between mean shifts were 0.32 V off, where 0.25 was allowed and predicting no change gives 0.44. That supports a large change's direction, and not its size. The other quantities are unchecked. Measured with Sc alone, in other stacks: −0.05 V for a whole film of its oxide, with fixed charge taken out (Adachi et al., ECS Transactions 11(4), 157, 2007).", "limits": "There is no silicon channel, gate metal or fixed charge, and the layer was put at the interface by hand. The potentials have no explicit long-range electrostatics. PET-MAD's energies favour large dipoles more than r²SCAN's do, so it probably exaggerates differences between layers. The slab's free faces can set its gap. The melt's height is fixed by an assumed volume for each oxide, which the added thickness mostly repeats.", "note": "This is one small glass. Its step scatters from glass to glass by 0.6 to 1.2 V, depending on the layer, so only the mean of many is a prediction. A state's shares are as the DFT code divides it among the atoms, and another division would give other shares.", "zero_of_the_shifts": "The blank only adds HfO₂ to HfO₂, which should shift nothing, yet its vacuum step lies 0.26 ± 0.05 V from that of the stack with no layer, for an unknown cause. So the zero of these shifts is unsure by about that much, and those from the blank were mostly more negative than the measured ones. This layer's mean shift is negative from the blank and positive from the stack with no layer, so the calculation doesn't show which way it moves a threshold.", "threshold_shift_of_all_cells_V": {"mean": -0.062, "standard_error": 0.065, "cells": 127, "mean_from_the_stack_with_no_layer": 0.209}, "r2SCAN": {"vacuum_step_hafnia_less_silica_eV": -2.055, "slab_gap_eV": 4.033, "highest_filled_state_shares": {"O": 0.95, "Si": 0.03, "Hf": 0.0, "Sc": 0.02}, "lowest_empty_state_shares": {"O": 0.39, "Si": 0.0, "Hf": 0.59, "Sc": 0.02}, "threshold_shift_V": 0.198, "largest_force_left_eV_per_angstrom": 0.115, "dopants": {"Sc": {"effective_coordination_number": 4.57, "oxygen_bond_angstrom": 2.058, "share_of_its_oxygens_on_Si": 0.6, "share_of_its_oxygens_on_Hf": 0.47}}, "Si_O_Si_bridges": 38, "oxygens_on_one_Si": 20, "O_O_bonds": 0}, "structure_from_the_learned_potentials": {"cell_angstrom": [10.5, 10.5, 29.0], "elements": "O O Si O Si O O O O O Si Si O O O O O O O Si O O Si O O O O O Si O O O O Si O Si O Si O O Si O O O Si O O O Si O Si Si Si Si Si O O O O O O O O O Si Si Si Si O Si O Si Hf O O O Hf Hf O O O O O O Hf Hf O O O O O O O O O O O O O O O Hf Hf O O Hf Hf O O Hf Hf O O O Hf O O Hf Hf Hf O Hf O O O O O Hf O O Hf Hf O Hf O O O O Hf Hf O O Hf Hf O Sc O O Sc Sc Sc O Sc O O O Sc Sc O Sc O O O O", "tags": "00010011011110000011101100110101000001010110010010111111110011111000000011221221212122212111122122222211211112222122112211212112221121111212111211111111111111111111", "positions_angstrom": [[3.497, 2.172, 6.416], [4.709, 10.22, 8.743], [0.591, 2.062, 8.778], [7.462, 2.582, 9.238], [2.102, 1.363, 6.426], [1.678, 7.81, 5.318], [0.83, 2.115, 10.371], [3.283, 2.854, 10.876], [9.574, 1.588, 8.434], [8.505, 0.697, 10.76], [7.025, 3.992, 9.816], [0.636, 5.828, 11.792], [5.655, 3.64, 10.719], [1.025, 2.388, 5.761], [9.637, 4.157, 6.509], [4.038, 8.484, 5.97], [7.383, 0.137, 8.385], [5.687, 0.768, 6.576], [4.384, 6.089, 10.852], [4.709, 2.378, 10.262], [0.152, 6.041, 10.257], [10.448, 8.305, 9.051], [4.433, 10.139, 10.363], [8.002, 4.609, 10.891], [1.365, 6.654, 7.699], [8.922, 6.267, 8.13], [8.532, 7.486, 10.652], [2.403, 7.763, 9.94], [2.509, 8.99, 6.076], [6.992, 6.38, 12.617], [2.26, 10.498, 5.551], [1.587, 6.817, 12.593], [4.19, 7.248, 8.347], [8.236, 1.189, 9.253], [9.948, 6.637, 5.783], [6.011, 10.142, 7.717], [7.526, 5.428, 6.089], [4.003, 7.366, 9.967], [5.747, 3.474, 6.491], [4.913, 8.585, 10.615], [4.978, 2.168, 7.031], [8.271, 8.362, 13.324], [9.622, 6.044, 12.619], [4.911, 2.234, 8.674], [9.001, 5.64, 6.638], [6.617, 3.554, 13.392], [5.216, 6.1, 6.451], [1.629, 1.094, 7.975], [1.767, 2.794, 11.512], [0.963, 3.523, 8.138], [2.374, 3.605, 16.317], [9.568, 6.984, 9.471], [2.18, 9.466, 15.933], [6.428, 2.018, 14.003], [8.395, 7.149, 12.241], [9.5, 2.506, 12.543], [6.201, 6.351, 17.893], [3.09, 10.413, 11.178], [6.573, 4.87, 8.544], [2.074, 9.091, 7.629], [6.759, 1.973, 15.638], [5.312, 0.982, 10.862], [9.925, 10.487, 12.885], [6.495, 0.668, 17.906], [8.856, 1.032, 12.299], [6.244, 4.941, 6.937], [4.938, 7.596, 6.979], [1.471, 7.997, 8.624], [6.199, 8.6, 7.251], [1.042, 6.544, 6.1], [1.518, 5.007, 5.816], [0.704, 3.779, 6.536], [7.519, 7.763, 16.908], [1.234, 10.292, 19.919], [6.331, 6.502, 21.866], [9.831, 3.979, 21.677], [2.774, 3.721, 19.574], [8.081, 5.387, 22.159], [8.077, 9.266, 23.612], [4.948, 8.81, 18.34], [6.331, 3.978, 21.675], [8.14, 5.045, 20.0], [2.831, 6.502, 21.868], [3.261, 2.043, 18.564], [4.58, 5.388, 22.158], [1.079, 0.139, 22.144], [8.084, 6.827, 23.679], [8.122, 0.148, 20.11], [9.83, 1.259, 21.858], [9.97, 0.231, 17.972], [7.876, 8.551, 18.759], [9.429, 3.98, 14.642], [5.933, 3.4, 18.216], [4.578, 9.267, 23.616], [4.581, 6.826, 23.682], [1.11, 6.626, 16.383], [6.328, 9.23, 21.663], [4.579, 4.013, 23.628], [9.831, 6.504, 21.857], [4.578, 1.571, 23.673], [9.831, 9.233, 21.661], [6.331, 7.977, 23.249], [1.221, 6.39, 18.321], [0.082, 7.784, 19.016], [2.831, 9.228, 21.662], [10.184, 5.403, 15.86], [9.691, 9.435, 19.498], [0.926, 2.63, 19.566], [8.749, 6.764, 15.807], [1.079, 5.387, 22.157], [9.831, 7.975, 23.244], [1.081, 4.013, 23.629], [1.08, 1.571, 23.675], [8.856, 2.63, 18.2], [2.831, 7.976, 23.25], [2.83, 1.254, 21.857], [8.112, 9.6, 16.149], [8.275, 1.18, 16.94], [9.83, 2.72, 23.257], [6.33, 2.72, 23.255], [9.576, 1.114, 15.323], [9.478, 9.655, 14.634], [8.079, 4.013, 23.631], [4.954, 1.499, 13.722], [2.829, 3.978, 21.674], [1.136, 5.115, 19.993], [1.182, 4.298, 11.869], [4.579, 0.138, 22.143], [1.076, 6.826, 23.679], [6.33, 1.254, 21.861], [6.368, 9.889, 19.401], [1.284, 1.195, 18.219], [8.08, 1.571, 23.677], [3.058, 9.242, 19.433], [2.445, 4.565, 17.702], [10.101, 5.019, 17.807], [5.91, 7.868, 15.752], [1.079, 9.266, 23.615], [9.746, 3.879, 19.434], [8.08, 0.141, 22.144], [2.31, 9.939, 17.549], [4.392, 5.025, 20.008], [6.253, 4.914, 19.277], [2.83, 2.72, 23.253], [4.28, 8.928, 13.37], [5.383, 5.165, 12.278], [0.658, 9.101, 15.449], [7.505, 0.992, 13.249], [5.922, 7.914, 13.771], [8.462, 4.177, 12.849], [4.459, 7.342, 17.187], [1.446, 4.271, 15.148], [5.071, 2.112, 17.119], [3.121, 8.133, 15.794], [2.952, 7.355, 18.75], [2.649, 0.149, 14.981], [0.321, 2.489, 14.389], [3.025, 7.437, 13.796], [3.871, 3.196, 15.981], [3.429, 0.437, 13.165], [4.513, 10.484, 20.082], [1.349, 2.298, 16.544], [1.816, 2.004, 12.929], [4.608, 6.288, 13.738]]}, "structure_after_r2SCAN": {"cell_angstrom": [10.5, 10.5, 29.0], "elements": "O O Si O Si O O O O O Si Si O O O O O O O Si O O Si O O O O O Si O O O O Si O Si O Si O O Si O O O Si O O O Si O Si Si Si Si Si O O O O O O O O O Si Si Si Si O Si O Si Hf O O O Hf Hf O O O O O O Hf Hf O O O O O O O O O O O O O O O Hf Hf O O Hf Hf O O Hf Hf O O O Hf O O Hf Hf Hf O Hf O O O O O Hf O O Hf Hf O Hf O O O O Hf Hf O O Hf Hf O Sc O O Sc Sc Sc O Sc O O O Sc Sc O Sc O O O O", "tags": "00010011011110000011101100110101000001010110010010111111110011111000000011221221212122212111122122222211211112222122112211212112221121111212111211111111111111111111", "positions_angstrom": [[3.497, 2.172, 6.416], [4.709, 10.22, 8.743], [0.591, 2.062, 8.778], [7.431, 2.553, 9.251], [2.102, 1.363, 6.426], [1.678, 7.81, 5.318], [0.843, 2.082, 10.354], [3.292, 2.921, 10.921], [9.574, 1.588, 8.434], [8.504, 0.575, 10.698], [7.028, 3.982, 9.794], [0.476, 5.755, 11.774], [5.647, 3.665, 10.675], [1.025, 2.388, 5.761], [9.637, 4.157, 6.509], [4.038, 8.484, 5.97], [7.383, 0.137, 8.385], [5.687, 0.768, 6.576], [4.297, 6.081, 10.85], [4.698, 2.391, 10.255], [0.091, 6.031, 10.244], [10.448, 8.305, 9.051], [4.418, 10.148, 10.336], [8.09, 4.546, 10.811], [1.365, 6.654, 7.699], [8.922, 6.267, 8.13], [8.433, 7.418, 10.591], [2.387, 7.774, 9.947], [2.509, 8.99, 6.076], [6.785, 6.24, 12.482], [2.26, 10.498, 5.551], [1.344, 6.741, 12.656], [4.19, 7.248, 8.347], [8.236, 1.189, 9.253], [9.948, 6.637, 5.783], [6.011, 10.142, 7.717], [7.526, 5.428, 6.089], [3.976, 7.375, 9.966], [5.747, 3.474, 6.491], [4.896, 8.591, 10.642], [4.978, 2.168, 7.031], [8.019, 8.284, 13.171], [9.444, 5.954, 12.612], [4.911, 2.234, 8.674], [9.001, 5.64, 6.638], [6.474, 3.406, 13.214], [5.216, 6.1, 6.451], [1.629, 1.094, 7.975], [1.745, 2.782, 11.486], [0.963, 3.523, 8.138], [2.3, 3.576, 15.963], [9.539, 6.998, 9.45], [2.19, 9.529, 15.781], [6.322, 1.869, 13.812], [8.186, 7.038, 12.152], [9.425, 2.351, 12.489], [6.246, 6.238, 17.565], [3.028, 10.437, 11.043], [6.573, 4.87, 8.544], [2.074, 9.091, 7.629], [6.685, 1.931, 15.419], [5.283, 0.991, 10.856], [9.842, 10.271, 12.799], [6.368, 0.628, 17.607], [8.807, 0.866, 12.244], [6.244, 4.941, 6.937], [4.938, 7.596, 6.979], [1.471, 7.997, 8.624], [6.199, 8.6, 7.251], [1.042, 6.544, 6.1], [1.518, 5.007, 5.816], [0.704, 3.779, 6.536], [7.534, 7.697, 16.638], [1.138, 10.287, 19.618], [6.263, 6.516, 21.481], [9.763, 3.993, 21.291], [2.714, 3.769, 19.193], [8.013, 5.401, 21.773], [8.008, 9.28, 23.227], [4.913, 8.67, 18.164], [6.263, 3.992, 21.289], [8.106, 5.071, 19.619], [2.762, 6.516, 21.482], [3.174, 2.077, 18.247], [4.512, 5.402, 21.773], [1.011, 0.153, 21.759], [8.016, 6.841, 23.293], [8.065, 0.144, 19.73], [9.762, 1.273, 21.473], [9.901, 0.252, 17.692], [7.798, 8.474, 18.498], [9.304, 3.905, 14.532], [5.825, 3.32, 17.884], [4.51, 9.281, 23.23], [4.512, 6.84, 23.296], [1.344, 6.527, 15.81], [6.26, 9.244, 21.277], [4.51, 4.027, 23.242], [9.762, 6.519, 21.471], [4.51, 1.585, 23.287], [9.763, 9.247, 21.275], [6.263, 7.991, 22.863], [1.2, 6.416, 17.818], [0.001, 7.833, 18.367], [2.762, 9.242, 21.276], [10.212, 5.499, 15.303], [9.622, 9.399, 19.137], [0.858, 2.709, 19.256], [8.991, 7.115, 15.438], [1.011, 5.401, 21.772], [9.763, 7.989, 22.858], [1.013, 4.027, 23.244], [1.012, 1.585, 23.29], [8.81, 2.682, 17.874], [2.762, 7.99, 22.864], [2.761, 1.268, 21.471], [8.015, 9.58, 16.002], [8.176, 1.17, 16.679], [9.762, 2.735, 22.871], [6.262, 2.734, 22.869], [9.49, 0.966, 15.117], [9.407, 9.412, 14.531], [8.011, 4.027, 23.245], [4.869, 1.281, 13.609], [2.76, 3.992, 21.288], [1.064, 5.209, 19.552], [1.07, 4.246, 11.838], [4.51, 0.152, 21.757], [1.007, 6.84, 23.293], [6.262, 1.268, 21.475], [6.298, 9.853, 19.087], [1.179, 1.226, 17.971], [8.012, 1.585, 23.291], [3.011, 9.199, 19.128], [2.408, 4.573, 17.316], [10.068, 5.104, 17.268], [5.908, 7.82, 15.514], [1.011, 9.28, 23.229], [9.72, 3.997, 18.989], [8.012, 0.155, 21.758], [2.261, 10.002, 17.377], [4.342, 5.054, 19.626], [6.208, 4.803, 18.949], [2.762, 2.734, 22.867], [3.899, 8.78, 13.296], [5.131, 5.049, 12.285], [0.727, 9.057, 15.23], [7.406, 0.849, 13.098], [5.626, 7.868, 13.542], [8.331, 4.018, 12.741], [4.488, 7.237, 16.961], [1.386, 4.198, 14.764], [4.931, 2.017, 16.81], [3.188, 8.249, 15.769], [2.87, 7.32, 18.442], [2.618, 0.288, 14.937], [0.215, 2.373, 14.257], [2.716, 7.252, 13.966], [3.785, 3.138, 15.631], [3.272, 0.323, 13.055], [4.435, 10.51, 19.711], [1.229, 2.331, 16.288], [1.752, 1.94, 12.862], [4.382, 6.197, 13.748]]}, "run_times": ["melt and quench of 2 cells with the learned potential PET-MAD, 64 runs (164 atoms): 3,988 to 5,623 s each on 4 vCPUs (AMD EPYC).", "r²SCAN relaxation, 127 runs (164 atoms): 100 to 1,087 s each on 16 vCPUs (AMD EPYC, Intel Xeon).", "HSE06 single point, 4 runs (164 atoms): 388 to 533 s each on 16 vCPUs (AMD EPYC)."]}